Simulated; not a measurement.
{"material": "amorphous SiO₂/largely crystalline HfO₂ with an oxide layer of 50% Lu and 50% Nb", "family": "dipole layers between amorphous silica and largely crystalline hafnia", "design": {"dopant": "Nb", "codopant": "Lu", "share": 50}, "added_cations_1e14_per_cm2": {"Lu": 3.63, "Nb": 3.63}, "method": "Learned potentials made this structure. NEP89 quenched the two films, and PET-MAD relaxed them, and then, with every mass set to 25 u, melted the middle of the stack at 5000 K, held it at 3200 K for 4.5 ps, cooled it to 1400 K in 9 ps and then to 100 K, and relaxed it. r²SCAN at 500 eV (PAW, Γ point, dipole correction) then relaxed it for up to 12 steps, towards 0.12 eV/Å. Atoms tagged 0 stayed where the potentials put them, and those tagged 2 moved as one body. The undoped stacks' and crystalline oxides' values were calculated beforehand in the DFT code, with the same PAW files. A threshold shift is the vacuum step of a blank, which is the same stack with a layer of HfO₂, less this stack's.", "check_against_measurements": "This method missed its check: for six elements, differences between mean shifts were 0.32 V off, where 0.25 was allowed and predicting no change gives 0.44. That supports a large change's direction, and not its size. The other quantities are unchecked. No measured shift was compared for Lu. No measured shift was compared for Nb.", "limits": "There is no silicon channel, gate metal or fixed charge, and the layer was put at the interface by hand. The potentials have no explicit long-range electrostatics. PET-MAD's energies favour large dipoles more than r²SCAN's do, so it probably exaggerates differences between layers. The slab's free faces can set its gap. The melt's height is fixed by an assumed volume for each oxide, which the added thickness mostly repeats.", "note": "This is one small glass. Its step scatters from glass to glass by 0.6 to 1.2 V, depending on the layer, so only the mean of many is a prediction. A state's shares are as the DFT code divides it among the atoms, and another division would give other shares.", "zero_of_the_shifts": "The blank only adds HfO₂ to HfO₂, which should shift nothing, yet its vacuum step lies 0.26 ± 0.05 V from that of the stack with no layer, for an unknown cause. So the zero of these shifts is unsure by about that much, and those from the blank were mostly more negative than the measured ones.", "threshold_shift_of_all_cells_V": {"mean": 0.104, "standard_error": 0.074, "cells": 128, "mean_from_the_stack_with_no_layer": 0.369}, "r2SCAN": {"vacuum_step_hafnia_less_silica_eV": -1.552, "slab_gap_eV": 3.297, "highest_filled_state_shares": {"O": 0.93, "Si": 0.01, "Hf": 0.02, "Nb": 0.01, "Lu": 0.03}, "lowest_empty_state_shares": {"O": 0.33, "Si": 0.01, "Hf": 0.06, "Nb": 0.6, "Lu": 0.01}, "threshold_shift_V": -0.27, "largest_force_left_eV_per_angstrom": 0.577, "dopants": {"Lu": {"effective_coordination_number": 5.68, "oxygen_bond_angstrom": 2.236, "share_of_its_oxygens_on_Si": 0.42, "share_of_its_oxygens_on_Hf": 0.79}, "Nb": {"effective_coordination_number": 4.67, "oxygen_bond_angstrom": 1.932, "share_of_its_oxygens_on_Si": 0.29, "share_of_its_oxygens_on_Hf": 0.67}}, "Si_O_Si_bridges": 39, "oxygens_on_one_Si": 18, "O_O_bonds": 0}, "structure_from_the_learned_potentials": {"cell_angstrom": [10.5, 10.5, 29.0], "elements": "O O Si O O O O O O Si Si Si Si O O Si O Si O O O Si Si O O Si O O Si O O O O Si O Si Si O O Si O O O O O O O O Si O O O Si O O O O Si Si Si Si O Si Si O O O O O Si O O Hf O O Hf O Hf Hf O O O Hf Hf O O Hf O Hf O Hf O O O Hf O Hf O O O O O Hf O O O O O O O O O O O O O O O O Hf O O Hf Hf O O O Hf O O Hf Hf O O O Hf O O Hf Hf O Hf Hf Hf Nb O O Lu Lu O Nb O O O O O O Nb Lu Lu O O O O O O Nb O", "tags": "110010010100100011101110111010101001111001101001011001010110000100111010212121212121211122222212111112212222111211112111111211222211222212212122111111111111111111111111", "positions_angstrom": [[9.071, 3.083, 12.574], [4.476, 8.566, 9.776], [0.344, 5.976, 6.093], [9.718, 9.804, 5.282], [5.115, 2.399, 10.332], [4.152, 6.838, 7.78], [7.251, 0.693, 5.166], [7.71, 3.26, 10.35], [0.529, 8.757, 7.4], [5.145, 1.948, 11.887], [0.458, 9.596, 8.772], [3.5, 6.407, 6.353], [2.879, 5.159, 11.373], [6.832, 5.11, 6.643], [0.654, 3.058, 7.825], [5.507, 4.121, 6.511], [7.035, 10.252, 9.63], [8.318, 9.907, 10.579], [7.991, 5.596, 9.025], [6.113, 8.684, 7.786], [2.01, 2.063, 10.193], [4.868, 3.829, 9.606], [7.453, 4.868, 10.366], [4.323, 5.068, 5.896], [0.704, 8.399, 12.659], [1.56, 9.337, 11.638], [3.757, 4.741, 12.715], [5.189, 3.599, 8.019], [0.76, 2.093, 9.132], [5.562, 2.706, 5.639], [3.147, 6.726, 11.084], [8.28, 10.356, 7.369], [6.403, 8.781, 19.689], [6.818, 10.139, 8.052], [4.544, 0.043, 5.249], [2.033, 1.787, 11.832], [9.083, 0.315, 16.695], [5.248, 9.267, 17.413], [9.545, 9.455, 9.598], [5.759, 1.071, 5.803], [3.595, 9.379, 7.4], [1.072, 5.97, 14.106], [8.579, 0.834, 11.345], [9.48, 6.137, 7.023], [3.567, 1.779, 12.329], [8.721, 3.647, 7.373], [3.735, 7.748, 5.391], [1.482, 9.117, 10.002], [0.486, 8.895, 5.766], [10.103, 2.545, 10.142], [8.096, 5.584, 11.621], [1.92, 6.02, 6.571], [4.563, 8.34, 8.204], [5.721, 0.48, 12.197], [1.916, 9.595, 5.321], [3.395, 4.375, 10.032], [0.292, 7.362, 5.197], [4.064, 8.004, 11.202], [4.018, 5.809, 17.016], [8.717, 0.44, 5.898], [3.476, 9.358, 5.772], [0.119, 4.393, 5.614], [10.071, 3.192, 6.608], [8.833, 2.39, 11.1], [9.642, 1.796, 5.896], [0.574, 0.648, 8.396], [3.186, 9.165, 11.99], [1.256, 0.37, 12.01], [5.296, 7.911, 12.231], [8.234, 5.179, 7.51], [8.041, 8.807, 11.677], [5.866, 0.78, 7.399], [6.592, 5.963, 22.308], [1.292, 2.731, 12.924], [4.843, 7.076, 22.017], [5.072, 9.635, 13.479], [6.591, 4.59, 23.78], [5.002, 10.323, 19.328], [1.345, 3.299, 23.408], [6.663, 5.862, 20.198], [3.094, 4.59, 23.778], [4.945, 1.486, 18.059], [8.344, 8.549, 23.403], [6.924, 7.186, 18.624], [1.346, 9.804, 21.821], [5.193, 6.166, 18.138], [8.308, 4.437, 19.703], [3.411, 3.151, 19.762], [3.092, 5.963, 22.305], [3.093, 9.84, 23.78], [10.093, 0.716, 22.304], [10.093, 4.592, 23.78], [3.093, 2.149, 23.834], [6.593, 7.399, 23.832], [8.222, 9.93, 19.746], [1.345, 4.554, 21.824], [1.245, 10.402, 19.225], [9.621, 4.25, 14.92], [5.98, 3.03, 12.791], [3.765, 4.319, 17.697], [5.368, 3.077, 15.256], [8.341, 4.554, 21.825], [8.344, 3.299, 23.407], [10.477, 0.494, 17.448], [10.093, 2.151, 23.832], [3.092, 7.399, 23.83], [4.843, 1.828, 22.017], [10.093, 7.402, 23.831], [9.994, 0.348, 20.157], [7.508, 4.03, 16.391], [6.469, 3.551, 19.278], [8.342, 9.804, 21.82], [6.843, 5.223, 14.156], [8.836, 8.165, 18.979], [8.789, 1.745, 15.96], [0.822, 4.897, 18.062], [8.343, 7.079, 22.016], [10.16, 5.58, 20.176], [6.615, 0.721, 20.156], [2.846, 8.965, 16.518], [3.138, 0.278, 20.092], [7.794, 0.21, 17.79], [1.618, 4.27, 19.782], [6.593, 0.713, 22.307], [8.976, 2.951, 18.622], [1.328, 2.286, 18.866], [10.092, 9.842, 23.773], [1.344, 8.549, 23.404], [4.843, 9.801, 21.823], [1.345, 1.831, 22.017], [8.352, 5.77, 15.873], [10.424, 6.841, 18.362], [4.844, 4.552, 21.822], [6.594, 2.149, 23.833], [6.594, 9.84, 23.779], [4.844, 8.547, 23.406], [2.668, 0.174, 17.632], [8.343, 1.83, 22.016], [3.093, 0.714, 22.308], [0.196, 4.298, 13.086], [1.343, 7.079, 22.015], [4.804, 4.665, 19.641], [10.092, 5.964, 22.308], [4.844, 3.298, 23.406], [0.265, 7.553, 14.385], [6.345, 8.343, 14.431], [1.102, 8.51, 18.667], [7.751, 3.013, 14.392], [0.042, 2.942, 17.069], [1.155, 8.739, 15.536], [5.093, 4.444, 14.136], [10.096, 6.774, 16.409], [4.413, 5.662, 15.462], [2.154, 2.618, 16.419], [2.995, 7.046, 17.097], [8.941, 7.014, 14.174], [1.289, 5.005, 11.567], [3.099, 2.214, 17.898], [7.372, 7.191, 12.701], [6.971, 2.383, 17.597], [8.464, 5.761, 18.169], [3.707, 9.436, 14.869], [5.829, 4.986, 10.26], [6.143, 0.246, 15.049], [8.66, 9.555, 15.779], [7.172, 7.351, 16.617], [6.699, 9.285, 16.024], [3.017, 5.685, 20.154]]}, "structure_after_r2SCAN": {"cell_angstrom": [10.5, 10.5, 29.0], "elements": "O O Si O O O O O O Si Si Si Si O O Si O Si O O O Si Si O O Si O O Si O O O O Si O Si Si O O Si O O O O O O O O Si O O O Si O O O O Si Si Si Si O Si Si O O O O O Si O O Hf O O Hf O Hf Hf O O O Hf Hf O O Hf O Hf O Hf O O O Hf O Hf O O O O O Hf O O O O O O O O O O O O O O O O Hf O O Hf Hf O O O Hf O O Hf Hf O O O Hf O O Hf Hf O Hf Hf Hf Nb O O Lu Lu O Nb O O O O O O Nb Lu Lu O O O O O O Nb O", "tags": "110010010100100011101110111010101001111001101001011001010110000100111010212121212121211122222212111112212222111211112111111211222211222212212122111111111111111111111111", "positions_angstrom": [[8.913, 2.769, 12.489], [4.401, 8.568, 9.768], [0.344, 5.976, 6.093], [9.718, 9.804, 5.282], [4.873, 2.389, 10.279], [4.152, 6.838, 7.78], [7.251, 0.693, 5.166], [7.607, 2.967, 10.27], [0.529, 8.757, 7.4], [4.92, 1.876, 11.809], [0.458, 9.596, 8.772], [3.5, 6.407, 6.353], [2.6, 5.169, 11.079], [6.832, 5.11, 6.643], [0.654, 3.058, 7.825], [5.507, 4.121, 6.511], [7.023, 10.255, 9.616], [8.271, 9.685, 10.491], [7.993, 5.456, 9.064], [6.113, 8.684, 7.786], [1.946, 2.163, 10.191], [4.823, 3.848, 9.584], [7.527, 4.592, 10.352], [4.323, 5.068, 5.896], [0.405, 8.466, 12.4], [1.413, 9.419, 11.578], [3.442, 4.707, 12.421], [5.189, 3.599, 8.019], [0.724, 2.087, 9.12], [5.562, 2.706, 5.639], [2.793, 6.767, 10.88], [8.28, 10.356, 7.369], [6.289, 8.804, 19.54], [6.818, 10.139, 8.052], [4.544, 0.043, 5.249], [1.856, 1.892, 11.829], [9.016, 0.311, 16.269], [5.402, 9.136, 17.273], [9.537, 9.346, 9.533], [5.759, 1.071, 5.803], [3.595, 9.379, 7.4], [0.733, 5.992, 13.67], [8.577, 0.519, 11.378], [9.48, 6.137, 7.023], [3.38, 1.795, 12.372], [8.721, 3.647, 7.373], [3.735, 7.748, 5.391], [1.502, 9.194, 9.958], [0.486, 8.895, 5.766], [9.985, 2.369, 10.096], [8.381, 5.202, 11.608], [1.92, 6.02, 6.571], [4.563, 8.34, 8.204], [5.479, 0.388, 12.018], [1.916, 9.595, 5.321], [3.365, 4.51, 9.79], [0.292, 7.362, 5.197], [3.808, 7.946, 11.107], [3.731, 5.866, 16.648], [8.717, 0.44, 5.898], [3.476, 9.358, 5.772], [0.119, 4.393, 5.614], [10.071, 3.192, 6.608], [8.731, 2.071, 11.041], [9.642, 1.796, 5.896], [0.574, 0.648, 8.396], [3.01, 9.125, 11.967], [1.132, 0.441, 11.986], [5.001, 7.706, 12.146], [8.234, 5.179, 7.51], [7.867, 8.436, 11.352], [5.866, 0.78, 7.399], [6.403, 6.066, 21.864], [1.036, 2.922, 12.746], [4.654, 7.18, 21.573], [4.862, 9.543, 13.328], [6.401, 4.694, 23.336], [4.856, 10.305, 19.013], [1.155, 3.403, 22.964], [6.444, 5.955, 19.764], [2.905, 4.694, 23.335], [4.783, 1.451, 17.687], [8.154, 8.653, 22.96], [6.626, 7.334, 18.213], [1.156, 9.908, 21.378], [4.933, 6.235, 17.732], [8.102, 4.532, 19.27], [3.242, 3.19, 19.354], [2.902, 6.066, 21.862], [2.903, 9.944, 23.336], [9.904, 0.82, 21.86], [9.904, 4.696, 23.337], [2.904, 2.253, 23.391], [6.404, 7.503, 23.389], [8.063, 9.938, 19.334], [1.155, 4.658, 21.38], [1.082, 10.496, 18.846], [9.328, 4.28, 14.599], [5.791, 2.934, 12.696], [3.49, 4.376, 17.322], [4.664, 3.126, 15.033], [8.152, 4.658, 21.382], [8.154, 3.402, 22.964], [10.389, 0.524, 17.038], [9.904, 2.255, 23.388], [2.903, 7.502, 23.387], [4.654, 1.931, 21.574], [9.904, 7.506, 23.388], [9.803, 0.422, 19.734], [7.172, 3.932, 16.079], [6.279, 3.608, 18.912], [8.152, 9.908, 21.376], [6.557, 5.164, 13.896], [8.62, 8.205, 18.504], [8.676, 1.749, 15.593], [0.58, 4.914, 17.645], [8.153, 7.182, 21.573], [9.951, 5.691, 19.738], [6.476, 0.804, 19.676], [2.405, 8.927, 16.234], [2.967, 0.357, 19.709], [7.73, 0.172, 17.356], [1.443, 4.311, 19.342], [6.403, 0.817, 21.864], [8.821, 3.018, 18.261], [1.17, 2.316, 18.462], [9.903, 9.946, 23.33], [1.155, 8.653, 22.96], [4.653, 9.904, 21.379], [1.155, 1.934, 21.573], [8.058, 5.692, 15.551], [10.204, 6.892, 17.933], [4.655, 4.656, 21.378], [6.404, 2.253, 23.39], [6.404, 9.944, 23.335], [4.654, 8.65, 22.963], [2.528, 0.172, 17.282], [8.153, 1.934, 21.573], [2.903, 0.817, 21.864], [-0.25, 4.424, 12.623], [1.153, 7.183, 21.572], [4.616, 4.727, 19.218], [9.903, 6.068, 21.864], [4.655, 3.402, 22.962], [-0.088, 7.547, 14.055], [6.334, 8.408, 14.039], [0.894, 8.596, 18.202], [7.537, 2.953, 14.12], [-0.111, 2.967, 16.643], [0.84, 8.796, 15.138], [4.727, 4.433, 13.873], [9.847, 6.788, 16.004], [4.121, 5.796, 15.096], [1.979, 2.584, 16.028], [2.62, 7.014, 16.812], [8.627, 6.954, 13.846], [1.011, 4.949, 11.13], [2.969, 2.233, 17.485], [7.052, 6.927, 12.428], [6.842, 2.294, 17.37], [8.201, 5.818, 17.736], [3.579, 9.278, 14.78], [5.901, 4.858, 10.378], [5.907, 0.232, 14.854], [8.609, 9.558, 15.334], [6.955, 7.353, 16.191], [6.671, 9.284, 15.699], [2.82, 5.742, 19.725]]}, "run_times": ["melt and quench of 2 cells with the learned potential PET-MAD, 64 runs (168 atoms): 2,389 to 7,216 s each on 4 vCPUs (AMD EPYC, Intel Xeon).", "r²SCAN relaxation, 128 runs (168 atoms): 129 to 948 s each on 16 vCPUs (AMD EPYC, Intel Xeon).", "HSE06 single point, 4 runs (168 atoms): 418 to 875 s each on 16 vCPUs (AMD EPYC, Intel Xeon)."]}